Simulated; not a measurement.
{"formula": "Pd4Au3Bi2", "space_group": "C2/m", "property": "electric field gradients and quadrupole couplings", "method": {"name": "r²SCAN", "program": "our DFT code", "known_error": "These runs use's own PAW data, which differ from the ground state's."}, "notes": ["Spin–orbit coupling is left out, which can move the gradients at and beside Au and Bi. In our tests it moved some heavy elements' by next to nothing, and Bi's in Bi₂Se₃ by over half."], "caution": "Some of these results are doubtful; see the notes after them.", "structure": {"cell": {"a": 8.045, "b": 4.628, "c": 8.817, "beta": 90.26}, "sites": [["Pd", "4i", 0.0003, 0, 0.3345], ["Pd", "4i", 0.3336, 0, 0.1187], ["Au", "2a", 0, 0, 0], ["Au", "4i", 0.3336, 0, 0.4507], ["Bi", "4i", 0.3331, 0, 0.7878]], "relaxed_in": "r²SCAN", "starting_structure": "a calculated one from the Alexandria database"}, "values": {"sites": {"Pd1": {"Vzz_1e21_V_per_m2": -3.44, "asymmetry": 0.01, "isotope": "105Pd", "quadrupole_coupling_size_MHz": 54.9, "highest_NQR_line_MHz": 16.5}, "Pd2": {"Vzz_1e21_V_per_m2": null}, "Au1": {"Vzz_1e21_V_per_m2": 2.81, "asymmetry": 0.03, "isotope": "197Au", "quadrupole_coupling_size_MHz": 37.1, "highest_NQR_line_MHz": 18.6}, "Au2": {"Vzz_1e21_V_per_m2": 8.6, "asymmetry": 0.02, "isotope": "197Au", "quadrupole_coupling_size_MHz": 114, "highest_NQR_line_MHz": 56.9}, "Bi": {"Vzz_1e21_V_per_m2": 22.0, "asymmetry": 0.01, "Vzz_axis": "along c (along its bonds to Au and Pd)", "isotope": "209Bi", "quadrupole_coupling_size_MHz": 224, "highest_NQR_line_MHz": 37.4}}}, "ground_state": {"method": "r²SCAN", "program": "our DFT code", "energy_above_hull_meV_per_atom": 59, "magnetic_order": "none"}, "notes_on_the_results": {"notes": ["The gradients are for atoms at rest. Vzz is the tensor's principal value of largest size. A coupling is the size of eQVzz/h, for the isotope's tabulated quadrupole moment Q (Stone, IAEA, INDC(NDS)-0833, 2021, and for Bi arXiv:2503.19488). A site's number counts its element's sites in the structure's order.", "In 10²¹ V/m², Vzz comes out as −0.13 (asymmetry 0.85) at Pd2. That isn't given as a value, since it changes much with the k-points.", "By Löwdin's projections in our DFT code, Bi's p orbital along the axis of Vzz holds 1.03 electrons, and the two across it 1.08 each on average. These counts move charge from anions to cations, so they compare only between sites with like neighbours, and to about 0.03 electron. In our tests an imbalance of under 0.2 electron followed the gradient poorly.", "The gradient at Pd1 is what is left of large parts that cancel. In our repeats of gradients over 0.3 × 10²¹ V/m² that passed our other checks, our DFT code's and VASP's sizes differed by over a quarter at 3 of 36 sites of Pd.", "The gradient at Au1 and Au2 is less sure than the known error says. Those of linear gold(I) were 11 to 38% too small, and those of square-planar gold(III) up to 1.9 mm/s off, most of all where the measured one is near zero.", "At Pd1, Au1 and Au2, a coarser mesh of k-points may change the gradient by up to a quarter, or by 0.04 × 10²¹ V/m² where it is small.", "Where the asymmetry is near 1, Vzz's sign and axis say little.", "The remaining notes are on the crystal's structure and ground state.", "The crystal's structure is within 0.1 Å of space group P-3m1."]}, "run_times": {"this_property": ["Our DFT code, r²SCAN single point with electric field gradients (9 atoms, 2,400 k-points): 41 s on 16 vCPUs (Intel Xeon).", "Our DFT code, r²SCAN single point with electric field gradients on a coarser k-mesh as a check (9 atoms, 1,176 k-points): 1.8 min on 4 vCPUs (Intel Xeon).", "Our DFT code, r²SCAN single point (9 atoms, 605 k-points): 19 s on 16 vCPUs (AMD EPYC).", "Together these used 23 vCPU-minutes."]}}